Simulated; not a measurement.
{"formula": "Ti6RhAu", "space_group": "Pm-3", "property": "plasma frequency and Fermi velocity", "method": {"name": "r²SCAN", "program": "The DFT code and BoltzTraP2 26.3.1", "known_error": "In our tests on 28 metals, its plasma frequencies missed the measured ones by 13% in the median and were mostly too high, most of all in the magnets Fe and FeSn, at 1.7 and 2.6 times the measured."}, "notes": ["BoltzTraP2 interpolated the bands from 678 irreducible k-points. The sums over the Fermi surface are at 300 K, without spin–orbit coupling, averaged over magnetic domains. The plasma frequency is Drude's, unscreened. All electrons are taken to have one mean free path λ, which isn't calculated. Correlations that make electrons heavier are left out.", "These are the figures of the magnetic order that is given, and can change much with that order."], "caution": "The crystal's structure or ground state is in some doubt; see the notes after the results.", "structure": {"cell": {"a": 5.056}, "sites": [["Ti", "6f", 0.247, 0, 0.5], ["Rh", "1a", 0, 0, 0], ["Au", "1b", 0.5, 0.5, 0.5]], "relaxed_in": "r²SCAN", "starting_structure": "a calculated one from the Alexandria database"}, "values": {"plasma_frequency_eV": 3.03, "rms_fermi_velocity_1e5_m_per_s": 2.62, "resistivity_times_mean_free_path_1e-16_ohm_m2": 14.9, "spin_polarisation_of_current_percent": 16}, "ground_state": {"method": "r²SCAN", "program": "dft", "energy_above_hull_meV_per_atom": 35, "magnetic_order": "ferrimagnetic", "kind_of_order_is_decided_in_this_method": false}, "notes_on_the_results": {"notes": ["The mean plasma frequency is 2.31 eV for the majority spin and 1.96 eV for the minority spin, which add in squares. In these sums the two spins have 0.42 and 0.41 states per eV and atom, with root-mean-square velocities of 2.81 and 2.41 × 10⁵ m/s. With one relaxation time, the current's spin polarisation is 16%, in favour of the majority spin.", "The remaining notes are on the crystal's structure and ground state.", "The magnetic order is undecided, since the lowest states are too close to rank with confidence. DFT often gives a metal weak moments that the real one lacks, so this one's may not be real."]}, "run_times": {"this_property": ["r²SCAN single point with band energies, 5 runs (8 atoms, 686 k-points, spin-polarised): from 15 s (bands at 112 k-points) to 29 s (bands at 320 k-points) on 16 vCPUs (AMD EPYC), summing to 1.9 min.", "BoltzTraP2, band interpolation and Boltzmann transport, 3 runs (8 atoms, 16 bands): from 7 s (112 irreducible k-points) to 9 s (678 irreducible k-points) on 4 vCPUs (Intel Xeon), summing to 23 s.", "Together these used 32 vCPU-minutes."]}}